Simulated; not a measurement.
{"formula": "SrRuIn4", "space_group": "Pmma", "property": "plasma frequency and Fermi velocity", "method": {"name": "r²SCAN", "program": "The DFT code and BoltzTraP2 26.3.1", "known_error": "In our tests on 28 metals, its plasma frequencies missed the measured ones by 13% in the median and were mostly too high, most of all in the magnets Fe and FeSn, at 1.7 and 2.6 times the measured."}, "notes": ["BoltzTraP2 interpolated the bands from 858 irreducible k-points. The sums over the Fermi surface are at 300 K, without spin–orbit coupling. The plasma frequency is Drude's, unscreened. All electrons are taken to have one mean free path λ, which isn't calculated. Correlations that make electrons heavier are left out."], "values": {"plasma_frequency_eV": 3.42, "rms_fermi_velocity_1e5_m_per_s": 4.23, "resistivity_times_mean_free_path_1e-16_ohm_m2": 19.5, "lowest_plasma_frequency_eV": 2.54, "highest_plasma_frequency_eV": 4.19, "resistivity_times_mean_free_path_along_best_axis_1e-16_ohm_m2": 14.1, "resistivity_times_mean_free_path_along_worst_axis_1e-16_ohm_m2": 33.8}, "structure": {"cell": {"a": 8.641, "b": 4.371, "c": 7.739}, "sites": [["Sr", "2e", 0.25, 0, 0.3897], ["Ru", "2e", 0.25, 0, 0.8104], ["In", "2a", 0, 0, 0], ["In", "2f", 0.25, 0.5, 0.0537], ["In", "4j", 0.0702, 0.5, 0.6915]], "relaxed_in": "r²SCAN", "starting_structure": "a calculated one from the Alexandria database"}, "ground_state": {"method": "r²SCAN", "program": "dft", "energy_above_hull_meV_per_atom": 70, "magnetic_order": "none"}, "notes_on_the_results": {"notes": ["The plasma frequency is 4.19 eV along b, 3.32 along a and 2.54 along c, with a root mean square of 3.42. On their own k-mesh, these sums have 0.61 states per eV and atom at the Fermi level.", "The resistivity times λ is 14.1 × 10⁻¹⁶ Ω m² along b, 18.6 along a and 33.8 along c, with a harmonic mean of 19.5."]}, "run_times": {"this_property": ["r²SCAN single point with band energies, 7 runs (12 atoms, 168 k-points): from 11 s (bands at 60 k-points) to 37 s (bands at 858 k-points) on 16 vCPUs (AMD EPYC), summing to 2.9 min.", "BoltzTraP2, band interpolation and Boltzmann transport, 4 runs (12 atoms, 6 bands): from 4 s (60 irreducible k-points) to 7 s (858 irreducible k-points) on 4 vCPUs (AMD EPYC), summing to 21 s.", "Together these used 47 vCPU-minutes."]}}